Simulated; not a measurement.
{"formula": "CrCoRh2", "space_group": "I4/mmm", "property": "electric field gradients and quadrupole couplings", "method": {"name": "r²SCAN", "program": "dft", "known_error": "In our tests on 74 crystals, none a known magnet or with a U, 83 quadrupole couplings lay typically 10% from the measured ones, but small ones can be far off, and in four salts with nearly degenerate d orbitals Fe's Mössbauer splittings were mostly 1.6 to 3 times too large."}, "notes": ["The gradients are for atoms at rest. Vzz is the tensor's principal value of largest size. A coupling is the size of eQVzz/h, for the isotope's tabulated quadrupole moment Q (Stone, IAEA, INDC(NDS)-0833, 2021).", "The gradients are those of the magnetic state, whose order, uneven filling of the orbitals or slight distortion can give a site a gradient or an asymmetry that the structure's symmetry forbids. Where it makes a site's atoms differ, the largest is given. An NQR line leaves out the hyperfine field of that order, which would split it.", "The remaining notes are on the crystal's structure and ground state.", "r²SCAN puts the magnetic metals Cr, Fe and Co too low in energy beside many of their compounds, so one that has been made can seem unstable, most of all where that element is among its competing phases.", "r²SCAN can give a metal moments that are too large, or that the real one lacks, and can choose the wrong order."], "caution": "Some of these results are doubtful; see the notes after them.", "structure": {"cell": {"a": 3.857, "c": 7.076}, "sites": [["Cr", "2a", 0, 0, 0], ["Co", "2b", 0, 0, 0.5], ["Rh", "4d", 0, 0.5, 0.25]], "relaxed_in": "r²SCAN", "starting_structure": "a calculated one from the Alexandria database"}, "values": {"sites": {"Cr": {"Vzz_1e21_V_per_m2": -0.94, "asymmetry": 0.0, "isotope": "53Cr", "quadrupole_coupling_size_MHz": 3.41, "highest_NQR_line_MHz": 1.7}, "Co": {"Vzz_1e21_V_per_m2": 1.99, "asymmetry": 0.0, "Vzz_axis": "along c", "isotope": "59Co", "quadrupole_coupling_size_MHz": 20.2, "highest_NQR_line_MHz": 4.33}, "Rh": {"Vzz_1e21_V_per_m2": 5.19, "asymmetry": 0.0}}}, "ground_state": {"method": "r²SCAN", "program": "dft", "energy_above_hull_meV_per_atom": 46, "magnetic_order": "ferrimagnetic"}, "notes_on_the_results": {"notes": ["By Löwdin's projections, Co's d orbitals hold 7.57 electrons, and dxy + dx²−y² − (dxz + dyz)/2 − dz² is +0.14, with z along the axis of Vzz. These counts move charge from anions to cations, so they compare only between sites with like neighbours, and to about 0.03 electron. A positive imbalance makes Vzz more positive, but uneven p orbitals, which aren't counted, often outweigh it.", "At Cr and Rh, a coarser mesh of k-points may change the gradient by up to a quarter, or by 0.04 × 10²¹ V/m² where it is small."]}, "run_times": {"this_property": ["r²SCAN single point with electric field gradients, 2 runs (4 atoms, spin-polarised): 38 s (7,776 k-points) and 2.2 min (21,296 k-points) on 16 vCPUs (AMD EPYC).", "r²SCAN single point (4 atoms, 3,888 k-points, spin-polarised): 1.8 min on 4 vCPUs (AMD EPYC).", "Together these used 52 vCPU-minutes."]}}